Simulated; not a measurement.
{"formula": "Rh5Ir2Pt5", "space_group": "C2/m", "property": "orbital make-up of the electronic states", "method": {"name": "r²SCAN, with Löwdin's projections of the states", "program": "our DFT code", "known_error": "In our tests on 61 crystals, our DFT code and VASP agreed within 0.05 eV on a centre and 1 point on a share nine times in ten, but another choice of orbitals often changes a share by 10 to 60% of itself, and typically moves a centre by 0.1 eV, or by 0.3 for an early metal's d and 0.7 for a metal's p."}, "notes": ["Our DFT code projects the states on free atoms' orbitals, made orthogonal by Löwdin's method, and our own script averages over energy, so counts and shares are approximate.", "A shell's centre is the mean energy of the middle 80% of its filled states, over all its element's atoms, and its marks are the means around their 10% and 90% points. Its count includes its share of the bonds, so a formally empty shell has one too.", "Energies are from the Fermi level, and states are counted down to −12 eV. A shell may have gaps between its marks, so its centre is a mean and needn't be a level. Weight in a distant band can pull a mark far out, and the centre too.", "Densities of states are of both spins, and are converged to about 5%, except beside narrow peaks and in dips. Those at the Fermi level are averaged over about 0.1 eV, so beside a steep edge they take in its tail.", "The rest of the states lies in shells that aren't named, such as most elements' outer s, or in no orbital, as between the atoms. Most metals' empty p shells aren't projected on, so their neighbours' counts and shares take in part of that weight.", "These states are calculated without spin–orbit coupling, which would split Ir 5d and Pt 5d."], "values": {"filled_shells": {"Rh 4d": {"electrons_per_atom": 8.2, "centre_eV": -3.01, "lower_mark_eV": -5.9, "upper_mark_eV": -0.6}, "Ir 5d": {"electrons_per_atom": 7.8, "centre_eV": -3.44, "lower_mark_eV": -6.4, "upper_mark_eV": -0.7}, "Pt 5d": {"electrons_per_atom": 8.8, "centre_eV": -4.0, "lower_mark_eV": -6.4, "upper_mark_eV": -1.0}}, "states_at_the_fermi_level_per_eV_per_atom": 1.46, "mean_states_per_eV_per_atom_in_ranges_from_the_fermi_level": {"−1.5 to 0 eV": 1.15, "−0.3 to 0 eV": 1.28, "0 to 0.3 eV": 1.68, "0 to 1.5 eV": 0.88}, "shares_at_the_fermi_level_percent": {"Rh 4d": 48, "Pt 5d": 31, "Ir 5d": 17, "the rest": 4}, "states_at_the_fermi_level_per_eV_per_atom_of_its_element": {"Rh 4d": 1.7, "Ir 5d": 1.48, "Pt 5d": 1.08}}, "structure": {"cell": {"a": 11.614, "b": 3.858, "c": 8.653, "beta": 116.66}, "sites": [["Rh", "2a", 0, 0, 0], ["Rh", "4i", 0.1666, 0, 0.499], ["Rh", "4i", 0.2526, 0, 0.2535], ["Ir", "4i", 0.0835, 0, 0.7467], ["Pt", "2d", 0, 0.5, 0.5], ["Pt", "4i", 0.333, 0, 0.9992], ["Pt", "4i", 0.4154, 0, 0.7483]], "relaxed_in": "r²SCAN", "starting_structure": "a calculated one from the Alexandria database"}, "ground_state": {"method": "r²SCAN", "program": "our DFT code", "energy_above_hull_meV_per_atom": 50, "magnetic_order": "none"}, "notes_on_the_results": {"notes": ["Within 1.5 eV of the Fermi level the density of states, per eV and atom and averaged over about 0.1 eV, is highest (1.72) at +0.25 eV. Within 1.5 eV of the Fermi level it is lowest (0.25) at the upper end of that range."]}, "run_times": {"this_property": ["Our DFT code, r²SCAN single point with density of states (12 atoms, 10×10×10 k-mesh, 19×19×19 k-mesh for the density of states): 13 min on 16 vCPUs (Intel Xeon)."]}}